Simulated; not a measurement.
{"formula": "CsTlPuO4", "space_group": "Imma", "property": "altermagnetism and spin splitting", "method": {"name": "r²SCAN+U (U = 1 eV on Pu)", "program": "dft", "known_error": "Its classing of a given order agreed with a second analysis for all 137 antiferromagnets in our tests, so it is as sure as the calculated order and structure."}, "notes": ["These values belong to the calculated collinear order, which may well not be the real one, and another order would have others.", "The values leave out spin–orbit coupling.", "The remaining notes are on the crystal's structure and ground state.", "The moments on plutonium are the spins alone, without the orbital moment, which opposes the spin and is usually as large or larger. The real moments on plutonium, and their order, may be quite different, or they may vanish.", "With spin–orbit coupling a gap in r²SCAN+U is usually too narrow, so it needn't be nearer the real one than the gap without.", "r²SCAN+U can choose the wrong magnetic order, or give one to a crystal that really has none."], "caution": "The crystal's structure or ground state is in some doubt; see the notes after the results.", "structure": {"cell": {"a": 6.932, "b": 7.499, "c": 11.585}, "sites": [["Cs", "4e", 0, 0.25, 0.6218], ["Tl", "4a", 0, 0, 0], ["Pu", "4c", 0.25, 0.25, 0.25], ["O", "8h", 0, 0.069, 0.2355], ["O", "8i", 0.2333, 0.25, 0.4109]], "relaxed_in": "r²SCAN+U (U = 1 eV on Pu)", "starting_structure": "a calculated one from the Alexandria database"}, "values": {"is_altermagnet": false, "largest_spin_moment_within_a_sphere_μB": 1.9, "best_other_order_less_best_altermagnet_meV_per_magnetic_atom": -35}, "ground_state": {"method": "r²SCAN+U", "program": "dft", "energy_above_hull_meV_per_atom": 116, "magnetic_order": "antiferromagnetic", "kind_of_order_is_decided_in_this_method": false}, "notes_on_the_results": {"notes": ["In the calculated order, spins are parallel out to 3.47 Å, and opposed in all of the Pu–Pu pairs at 6.90 Å and in none at 6.93 Å. The real crystal's pattern can be another.", "It isn't an altermagnet, since a translation takes one spin's atoms to the other's, which makes the two spins' bands the same at every k-point. Of the orders that were searched, the best altermagnet lies 35 meV per Pu higher. That compares the best order of each sort on the structure and k-points of the search's rougher runs, and so leaves out what each gains by relaxing.", "The remaining notes are on the crystal's structure and ground state.", "The magnetic order is undecided, since the lowest states are too close to rank with confidence.", "An order of the f orbitals strains the crystal by up to 0.3% and shifts atoms by up to 0.01 Å, which is averaged out in the structure that is given."]}}